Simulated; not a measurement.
{"formula": "YAuIn5", "space_group": "P4/mmm", "property": "Mössbauer parameters", "of": {"nucleus": "197Au"}, "method": {"name": "r²SCAN", "program": "dft", "known_error": "Those of linear gold(I) were 11 to 38% too small, and those of square-planar gold(III) up to 1.9 mm/s off, most of all where the measured one is near zero."}, "notes": ["Spin–orbit coupling is left out, which can move the gradients at and beside Au and In. In our tests it moved some heavy elements' by next to nothing, and Bi's in Bi₂Se₃ by over half.", "The line was fitted to shifts from −1.47 to +2.45 mm/s, so one outside that range may be further off."], "values": {"sites": {"Au": {"isomer_shift_mm_per_s": null, "quadrupole_splitting_mm_per_s": 0.32, "Vzz_1e21_V_per_m2": 2.99, "asymmetry": 0, "Vzz_axis": "along c"}}}, "structure": {"cell": {"a": 4.762, "c": 7.535}, "sites": [["Y", "1a", 0, 0, 0], ["Au", "1b", 0, 0, 0.5], ["In", "1c", 0.5, 0.5, 0], ["In", "4i", 0, 0.5, 0.2911]], "relaxed_in": "r²SCAN", "starting_structure": "a calculated one from the Alexandria database"}, "ground_state": {"method": "r²SCAN", "program": "dft", "energy_above_hull_meV_per_atom": 67, "magnetic_order": "none"}, "notes_on_the_results": {"notes": ["The parameters are for atoms at rest. Velocities are for the γ ray of 77.3 keV. The splitting has the sign of eQVzz, for the ground level's tabulated quadrupole moment Q of +547 mb (Stone, IAEA, INDC(NDS)-0833, 2021).", "At Au the isomer shift comes out as +2.50 mm/s.", "At Au, a coarser mesh of k-points changes the quadrupole splitting by 0.04 mm/s.", "By Löwdin's projections in the DFT code, Au's d orbitals hold 9.59 electrons, and dxy + dx²−y² − (dxz + dyz)/2 − dz² is −0.01, with z along the axis of Vzz. These counts move charge from anions to cations, so they compare only between sites with like neighbours, and to about 0.03 electron. A positive imbalance makes Vzz more positive, but uneven p orbitals, which aren't counted, often outweigh it.", "The isomer shift is against a source in Pt, from the density at the nucleus by a straight line that is fitted to the measured shifts of 12 sites. It misses those by nearly a fifth of their range, so the shift isn't given as a value."]}, "run_times": {"this_property": ["r²SCAN single point with electric field gradients (7 atoms, 2,268 k-points): 30 s on 4 vCPUs (Intel Xeon).", "r²SCAN single point with electric field gradients on a coarser k-mesh as a check (7 atoms, 1,210 k-points): 25 s on 4 vCPUs (Intel Xeon).", "r²SCAN single point (7 atoms, 512 k-points): 16 s on 4 vCPUs (Intel Xeon).", "Together these used 4.7 vCPU-minutes."]}}